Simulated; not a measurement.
{"formula": "Ba2Zn4GaSn3", "space_group": "P-4m2", "property": "optical response and colour of a metal", "method": {"name": "r²SCAN", "program": "dft", "known_error": "In our tests on 21 metals, its reflectance near 633 nm missed the measured one by 4 percentage points in the median, but by 19 to 28 in copper, TiN and AuAl₂, and in an earlier test by 38 in VN."}, "notes": ["The spectrum is that of independent particles, without local fields or spin–orbit coupling. The free electrons' damping isn't calculated, but taken as 0.1 eV. The transitions between bands are smeared by 0.1 eV, and their lifetimes, which would smooth peaks and dips, are left out.", "A reflectance is a flat surface's at normal incidence, and the colour is that of its mirror reflection in daylight. They and ε are means over polarisations. The film is free-standing and has that mean ε, and the sunlight is AM1.5G. The sphere is far smaller than the wavelength, and a value for a range is a mean over photon energy.", "The lowest plasmon is taken as the first energy at which ε₁ rises through zero with an ε₂ under 2, or under 5 if that zero is sharp. The strongest peak of energy loss can lie far higher. Over 8 eV ε₁ often grazes zero, so the plasmon can be many eV wide, and another zero could have counted. Its energy hasn't been tested against measurement."], "values": {"unscreened_plasma_energy_of_free_electrons_eV": 3.83, "least_unscreened_plasma_energy_over_polarisations_eV": 2.03, "polarisation_of_plasmon_and_onset": "across c", "lowest_plasmon_eV": 11.32, "interband_onset_eV": null, "reflectance_percent": {"450 nm": 58, "550 nm": 54, "633 nm": 51, "650 nm": 50}, "permittivity_at_633_nm": {"ε1": 6.5, "ε2": 21}, "interband_ε2": {"0.5 eV": 52, "0.75 eV": 30, "1 eV": 16, "1.25 eV": 13, "1.5 eV": 16, "2 eV": 21, "3 eV": 18, "5 eV": 5.4}, "colour_CIELAB": {"L*": 78, "a*": -1, "b*": -4, "C*": 4}, "sunlight_absorbed_by_an_opaque_piece_percent": 43, "daylight_through_a_10_nm_film_percent": 19, "width_of_hyperbolic_range_eV": 0.0, "absorption_of_a_small_sphere_in_water_um2_per_um3": {"400 to 700 nm": 12, "700 to 1350 nm": 6.7}, "mean_interband_ε2_from_800_to_2500_nm": 22}, "structure": {"cell": {"a": 4.669, "c": 11.311}, "sites": [["Ba", "2g", 0, 0.5, 0.2473], ["Zn", "1a", 0, 0, 0], ["Zn", "1b", 0.5, 0.5, 0], ["Zn", "2g", 0, 0.5, 0.6287], ["Ga", "1c", 0.5, 0.5, 0.5], ["Sn", "1d", 0, 0, 0.5], ["Sn", "2g", 0, 0.5, 0.8692]], "relaxed_in": "r²SCAN", "starting_structure": "a calculated one from the Alexandria database"}, "ground_state": {"method": "r²SCAN", "program": "dft", "energy_above_hull_meV_per_atom": 13, "magnetic_order": "none"}, "notes_on_the_results": {"notes": ["The free electrons' plasma energy is 3.83 eV (4.5 across c and 2.0 along c). The plasmon is given for light polarised across c, where the crystal conducts best. That polarisation's ε₁ first rises through zero at 1.44 eV, but with an ε₂ of 13 that is too damped to count as a plasmon. The lowest zero that is sharp, or has little loss, is the plasmon at 11.32 eV.", "Up to 8 eV, the mean ε₂ of the transitions between bands has a local peak of 23 at 2.3 eV. For light polarised across c, the ε₂ of the transitions between bands is already over 1 at 0.3 eV, the lowest energy that is looked at, so no onset is given. A clear window, in which it stays under 1 just above the plasmon, is looked for only where the plasmon lies under 5 eV.", "At 633 nm, depending on the polarisation, it reflects 49% across c and 54% along c, a contrast of 5 points.", "Between 0.5 and 5 eV, a small sphere of it in water absorbs with its most prominent peak at 1.40 eV, where its cross-section for each volume is 9.0 μm² per μm³ and ε is −1.8 + 12i for the polarisation that absorbs most. By 5 eV that cross-section has risen further, to 93. The sphere's plasmon needs ε₁ near −3.5 and a small ε₂.", "From 0.87 eV to 1.44 eV, ε₁ is negative for one polarisation and positive for another, and that is the widest of several such stretches. But to count as hyperbolic it has to be larger in size than ε₂ in both, and no such range is 0.05 eV wide. Within that stretch it comes nearest at 1.14 eV, where ε is −14 + 15i across c and 12 + 13i along c."]}, "run_times": {"this_property": ["r²SCAN single point with independent-particle optics (10 atoms, 256 k-points, 128-point k-mesh for the optics, 141 bands, k·p interpolation between the k-points): 1.7 min on 4 vCPUs (AMD EPYC)."]}}